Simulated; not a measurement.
{"formula": "V4CSe5", "space_group": "C2/m", "property": "Bader charges", "method": {"name": "r²SCAN, with Bader's analysis of the density", "program": "our DFT code", "known_error": "In our tests on over 100 crystals, our DFT code's and VASP's mean charges of an element differed by 0.01 e in the median, and by about 0.3 e at most, in perchlorates, where our DFT code's match a calculation with all the electrons."}, "notes": ["Sites are numbered by element in the order of the structure's list, and are given only where an element's atoms differ by 0.05 e or more.", "A Bader charge is not an oxidation state: in a salt it's usually smaller, and in an alloy it also counts how the atoms share the space.", "Our own script averages the atoms' charges, and gives any maximum of the density on a bond between two like atoms of a non-metal or metalloid to those atoms.", "Electrons between the atoms, as in an electride, count as an atom's unless the density has a maximum there.", "The remaining notes are on the crystal's structure and ground state.", "Without a U, r²SCAN can turn an insulating sulfide or selenide with moments into a metal, as r²SCAN did GaV₄S₈ in our tests, though most such metals had no gap in HSE06 either.", "r²SCAN can give a metal moments that are too large, or that the real one lacks, and can choose the wrong order."], "structure": {"cell": {"a": 15.929, "b": 3.331, "c": 6.926, "beta": 102.7}, "sites": [["V", "4i", 0.124, 0, 0.0642], ["V", "4i", 0.4994, 0, 0.2055], ["C", "2a", 0, 0, 0], ["Se", "2c", 0, 0, 0.5], ["Se", "4i", 0.3384, 0, 0.1625], ["Se", "4i", 0.3422, 0, 0.6725]], "relaxed_in": "r²SCAN", "starting_structure": "a calculated one from the Alexandria database"}, "values": {"mean_charges_e": {"V": 1.4, "C": -1.81, "Se": -0.76}, "charges_of_unlike_sites_e": {"Se1": -0.85, "Se2": -0.76, "Se3": -0.72}, "mean_basin_volumes_Å3": {"V": 9.5, "C": 12.1, "Se": 25.8}}, "ground_state": {"method": "r²SCAN", "program": "our DFT code", "energy_above_hull_meV_per_atom": 181, "magnetic_order": "antiferromagnetic"}, "run_times": {"this_property": ["Our DFT code, r²SCAN single point with Bader charges (10 atoms, 525 k-points, spin-polarised): 2.2 min on 16 vCPUs (AMD EPYC)."]}}